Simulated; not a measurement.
{"formula": "Ca2Pt2In3", "space_group": "C2/m", "property": "plasma frequency and Fermi velocity", "method": {"name": "r²SCAN", "program": "The DFT code and BoltzTraP2 26.3.1", "known_error": "In our tests on 28 metals, its plasma frequencies missed the measured ones by 13% in the median and were mostly too high, most of all in the magnets Fe and FeSn, at 1.7 and 2.6 times the measured."}, "notes": ["BoltzTraP2 interpolated the bands from 2732 irreducible k-points. The sums over the Fermi surface are at 300 K, without spin–orbit coupling. The plasma frequency is Drude's, unscreened. All electrons are taken to have one mean free path λ, which isn't calculated. Correlations that make electrons heavier are left out."], "values": {"plasma_frequency_eV": 4.32, "rms_fermi_velocity_1e5_m_per_s": 6.94, "resistivity_times_mean_free_path_1e-16_ohm_m2": 19.7, "lowest_plasma_frequency_eV": 3.5, "highest_plasma_frequency_eV": 4.95, "resistivity_times_mean_free_path_along_best_axis_1e-16_ohm_m2": 16.8, "resistivity_times_mean_free_path_along_worst_axis_1e-16_ohm_m2": 25.6}, "structure": {"cell": {"a": 10.508, "b": 4.419, "c": 7.499, "beta": 113.97}, "sites": [["Ca", "4i", 0.3519, 0, 0.2128], ["Pt", "4i", 0.3639, 0, 0.7956], ["In", "2a", 0, 0, 0], ["In", "4i", 0.1318, 0, 0.4487]], "relaxed_in": "r²SCAN", "starting_structure": "a calculated one from the Open Quantum Materials Database"}, "ground_state": {"method": "r²SCAN", "program": "dft", "energy_above_hull_meV_per_atom": 53, "magnetic_order": "none"}, "notes_on_the_results": {"notes": ["The plasma frequency is 4.95 eV along b, 4.39 at 6° from the normal to the ab plane and 3.50 at 6° from a, with a root mean square of 4.32. On their own k-mesh, these sums have 0.34 states per eV and atom at the Fermi level.", "The resistivity times λ is 16.8 × 10⁻¹⁶ Ω m² along b, 18.6 at 4° from the normal to the ab plane and 25.6 at 4° from a, with a harmonic mean of 19.7."]}, "run_times": {"this_property": ["r²SCAN single point with band energies, 8 runs (7 atoms, 288 k-points): from 9 s (bands at 134 k-points) to 20 s (bands at 1,366 k-points) on 16 vCPUs (AMD EPYC), summing to 2.0 min.", "BoltzTraP2, band interpolation and Boltzmann transport, 4 runs (7 atoms, 5 bands): from 7 s (134 irreducible k-points) to 35 s (2,732 irreducible k-points) on 4 vCPUs (Intel Xeon), summing to 59 s.", "Together these used 36 vCPU-minutes."]}}